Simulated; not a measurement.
{"formula": "La12SnGe4S28", "space_group": "P1", "property": "band gap under pressure", "method": {"name": "r²SCAN, from cells of slightly less and more volume with the shape and atoms relaxed, at 0 K", "program": "dft", "known_error": "In our tests of r²SCAN on nine mostly stiff crystals without moments, the gap's dE/d ln V was on average 1.0 eV from the measured one and its dE/dP 7 meV per GPa, though a soft crystal's error per GPa can be many times that."}, "notes": ["The slopes leave out spin–orbit coupling, which can change them.", "The remaining notes are on the crystal's structure and ground state.", "The gap in r²SCAN is typically 20 to 30% too narrow, by our tests."], "caution": "Some of these results are doubtful; see the notes after them.", "values": {"gap_slope_with_pressure_meV_per_GPa": -2.4, "gap_slope_with_log_volume_eV": 0.15, "least_direct_gap_slope_with_log_volume_eV": null, "hydrostatic_bulk_modulus_GPa": 61.8}, "structure": {"cell": {"a": 10.39, "b": 11.766, "c": 11.932, "alpha": 119.5, "beta": 115.82, "gamma": 90.01}, "sites": [["La", "1a", 0, 0, 0], ["La", "1a", 0.008, 0.4937, 0.0226], ["La", "1a", 0.247, 0.6051, 0.7129], ["La", "1a", 0.2639, 0.099, 0.7378], ["La", "1a", 0.3536, 0.3717, 0.2502], ["La", "1a", 0.3641, 0.8495, 0.2355], ["La", "1a", 0.4748, 0.7794, 0.5913], ["La", "1a", 0.4961, 0.3056, 0.6118], ["La", "1a", 0.7628, 0.7997, 0.1346], ["La", "1a", 0.7839, 0.3177, 0.1437], ["La", "1a", 0.8926, 0.2478, 0.4988], ["La", "1a", 0.9014, 0.7273, 0.4876], ["Sn", "1a", 0.1304, 0.0617, 0.3689], ["Ge", "1a", 0.461, 0.4621, 0.0342], ["Ge", "1a", 0.4643, 0.9663, 0.0372], ["Ge", "1a", 0.7893, 0.0478, 0.696], ["Ge", "1a", 0.8018, 0.5544, 0.7063], ["S", "1a", 0.0129, 0.0092, 0.7671], ["S", "1a", 0.0264, 0.5206, 0.792], ["S", "1a", 0.0362, 0.2956, 0.1024], ["S", "1a", 0.0428, 0.8266, 0.1298], ["S", "1a", 0.2125, 0.2973, 0.6109], ["S", "1a", 0.2205, 0.8123, 0.6296], ["S", "1a", 0.2363, 0.3467, 0.9524], ["S", "1a", 0.2391, 0.8533, 0.9581], ["S", "1a", 0.2887, 0.1362, 0.2869], ["S", "1a", 0.2976, 0.6352, 0.2755], ["S", "1a", 0.3698, 0.0207, 0.5212], ["S", "1a", 0.3922, 0.5184, 0.5429], ["S", "1a", 0.4553, 0.6423, 0.0223], ["S", "1a", 0.4702, 0.1573, 0.049], ["S", "1a", 0.5416, 0.3155, 0.8894], ["S", "1a", 0.545, 0.8206, 0.8936], ["S", "1a", 0.605, 0.5009, 0.2585], ["S", "1a", 0.6089, 0.0032, 0.2625], ["S", "1a", 0.6498, 0.3673, 0.4816], ["S", "1a", 0.6494, 0.8598, 0.4727], ["S", "1a", 0.7054, 0.0434, 0.8375], ["S", "1a", 0.7301, 0.5544, 0.8574], ["S", "1a", 0.7947, 0.2366, 0.7024], ["S", "1a", 0.7958, 0.7363, 0.7005], ["S", "1a", 0.8672, 0.5966, 0.1986], ["S", "1a", 0.8877, 0.0976, 0.2103], ["S", "1a", 0.9558, 0.476, 0.4604], ["S", "1a", 0.9787, 0.9885, 0.4561]], "relaxed_in": "r²SCAN", "starting_structure": "a guess, made by putting other elements into another crystal's structure, and relaxing or resizing it with learned potentials"}, "ground_state": {"method": "r²SCAN", "program": "dft", "energy_above_hull_meV_per_atom": 0, "band_gap_eV": 1.8, "band_gap_with_spin_orbit_eV": 1.8, "magnetic_order": "none"}, "notes_on_the_results": {"notes": ["With 2% less and more volume (steps of 0.02 in ln V), and the shape and atoms relaxed, the pressure changes by +1.29 and −1.18 GPa, which is a bulk modulus of 61.8 GPa. Each 1% of volume changes a by 0.34%, b by 0.32% and c by 0.33%, and the angles too.", "The r²SCAN gap changes by −2 meV when squeezed and by +4 meV when stretched, so dE/d ln V is 0.15 eV and dE/dP is −2.4 meV per GPa.", "The least direct gap is given no slope, since the cell folds the bands of a smaller one.", "A slope of under 1 eV in the volume is within the method's error, so even its sign is unsure."]}, "run_times": {"this_property": ["r²SCAN relaxation in a fixed cell, 11 runs (45 atoms, 48 k-points): from 79 s (3 steps) to 11 min (5 steps) on 16 vCPUs, summing to 50 min.", "r²SCAN single point with band energies, 3 runs (45 atoms, 12 k-points): from 69 s (bands at 70 k-points) to 4.0 min (bands at 71 k-points) on 16 vCPUs, summing to 8.4 min.", "Together these used 16 vCPU-hours."]}}